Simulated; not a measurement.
{"formula": "Zr2PdPt3Si4", "space_group": "P-4m2", "property": "band gap", "method": {"name": "HSE06, without phonons or spin–orbit coupling", "program": "dft", "known_error": "In our tests HSE06 closed several narrow gaps, of up to 0.3 eV, and an optical one of 0.75 eV. A zero can also be false where the real crystal has a lower symmetry."}, "caution": "The crystal's structure or ground state is in some doubt; see the notes after the results.", "values": {"band_gap_eV": 0.0, "band_gap_with_spin_orbit_eV": null}, "structure": {"cell": {"a": 4.089, "c": 9.68}, "sites": [["Zr", "2g", 0, 0.5, 0.2546], ["Pd", "1a", 0, 0, 0], ["Pt", "1b", 0.5, 0.5, 0], ["Pt", "2g", 0, 0.5, 0.625], ["Si", "1c", 0.5, 0.5, 0.5], ["Si", "1d", 0, 0, 0.5], ["Si", "2g", 0, 0.5, 0.8656]], "relaxed_in": "r²SCAN", "starting_structure": "a calculated one from the Alexandria database"}, "ground_state": {"method": "r²SCAN", "program": "dft", "energy_above_hull_meV_per_atom": 65, "band_gap_eV": 0.0, "band_gap_with_spin_orbit_eV": 0.0, "magnetic_order": "none"}, "notes_on_the_results": {"notes": ["HSE06 with spin–orbit coupling wasn't run, since so plain a metal would have no gap with it either.", "The remaining notes are on the crystal's structure and ground state.", "Started from a learned potential's guess instead, DFT relaxes the crystal into another form, with space group P-4m2 and 16.11 Å³ per atom, which is 17 meV per atom lower, and which the energy above the hull doesn't count."]}, "run_times": {"this_property": ["HSE06 single point with band energies (10 atoms, 147 k-points, bands at 8 k-points): 41 s on 16 vCPUs (AMD EPYC)."]}}